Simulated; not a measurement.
{"conductor": "Mo (bcc)", "space_group": "Im-3m (229)", "shape": "a free-standing (110) film", "atoms_in_the_bare_cut's_repeat": "Mo", "nominal_thickness_nm_at_r²SCAN's_lattice": 0.22, "series": ["The (110) films of Mo (bcc)"], "about": "The ballistic conductance counts the channels that are open along the current, with the atoms at rest. It's the most that this perfect periodic structure could pass, with ideal contacts, and isn't a resistivity: a real line conducts far less once it's longer than a mean free path, and roughness can scatter its surface's states most.", "method": "Plane-wave PAW DFT in VASP, in r²SCAN, PBEsol, RPBE and PBEsol+SOC, at 450 eV, with the datasets Mo_pv, about 15 Å of vacuum and no dipole correction. The structure is r²SCAN's, and in PBEsol and RPBE it's scaled evenly to that method's own bulk volume, without being relaxed again. PBEsol+SOC adds spin–orbit coupling to PBEsol's converged potential, without further self-consistency. The self-consistent run, which gives the work function, has a Gaussian smearing of 0.06 eV, and k-points that span 60 Å or more. In its fixed potential we took the bands and their slopes at 945 k-points in r²SCAN, on a mesh that is 2 times as fine near the Fermi level. Our own script then continued each level linearly across its cell of that mesh, found the chemical potential at 300 K, and averaged the number of open channels over the electrons' energies. The bulk's values are calculated likewise, along the same direction. The nominal thickness is that of a layer that holds the conductor's atoms at the bulk's mean volume for an atom. The excess energy is at 0 K, over as much of the bulk crystal as its atoms make. 1 fΩ m² is 10⁻¹⁵ Ω m², and one quantum is 77.5 µS.", "structure_found_by": "It's a flat cut through the crystal. It keeps r²SCAN's bulk lattice along its plane, in the shortest repeat. PBEsol relaxed all its atoms, both as cut and from a shaken start with no symmetry. The shaken one ended no lower, to within 3 meV, so r²SCAN then relaxed the other. Longer repeats and other packings weren't searched, so it needn't be the lowest form, and a real film might reconstruct or break up. r²SCAN's relaxation has 0.1 eV of smearing, and k-points that span 40 Å or more. With those it also tried a start with parallel moments. The cell is 0.024 eV lower with moments, so it was relaxed again with them, and the other methods start from those. Each method's final run also started from larger moments, whose state is taken, with no further relaxation, if it's over 3 meV lower. Another magnetic order may be lower still.", "tests": "Our sums gave free electrons' exact conductance within 1% in one, two and three dimensions, but they can miscount at a node or a small gap, usually upwards, unless the mesh there is very fine. Several metals' bulk conductances are within about 1% of those that a second code, our DFT code, gave by another method, and CoSi's and CuAl2's within 3%. A finer mesh moved most tested bulks' by at most about 1%. In seven films, of Cu, Ru, Mo, NiAl, MoP, CoSi and NbAs, a cutoff of 600 eV, 5 Å more vacuum, denser k-points or a finer mesh for the bands moved r²SCAN's conductance by at most 1.1%, its excess energy by 0.4% and its work function by 0.03 eV (0.7%). ", "lab_check": "The conductance hasn't been checked against measurements. The work functions missed our check, on 24 clean faces of ten elements, in films of 1.5 nm or more, against Derry, Kern and Worth's recommended values (as arXiv:1902.07811 quotes them). On average r²SCAN's were 0.28 eV (5.9%) off, PBEsol's 0.20 eV (4.2%) and RPBE's 0.41 eV (8.7%), mostly too low, where our mark was 5%. Their changes between faces were 38 to 43% off, against a mark of 35%, though about 89% had the right sign.", "doubts": ["Some of these results are doubtful; see the notes after them."], "results": {"r²SCAN": {"ballistic_conductance_along": {"[1-1-1]": {"in_quanta_of_2e2_over_h_per_nm_of_width": 8.93, "per_area_of_the_cross_section_per_fOhm_m2": 3.1, "the_bulk's_per_fOhm_m2": 1.2, "over_the_bulk's": 2.58, "quanta_with_the_chemical_potential_shifted_by_eV": {"-0.2": 7.87, "-0.1": 8.4, "+0.1": 9.3, "+0.2": 9.45}, "percent_in_the_up_spin": 52, "conductivity_over_the_bulk's_if_all_states_had_one_lifetime": 2.22}, "[001]": {"in_quanta_of_2e2_over_h_per_nm_of_width": 8.31, "per_area_of_the_cross_section_per_fOhm_m2": 2.89, "the_bulk's_per_fOhm_m2": 1.23, "over_the_bulk's": 2.35, "quanta_with_the_chemical_potential_shifted_by_eV": {"-0.2": 7.59, "-0.1": 7.96, "+0.1": 8.69, "+0.2": 9.02}, "percent_in_the_up_spin": 48, "conductivity_over_the_bulk's_if_all_states_had_one_lifetime": 2.07}}, "density_of_states_at_the_chemical_potential_per_eV_and_atom_of_the_conductor": 1.74, "the_bulk's_density_of_states": 0.543, "work_function_eV": 5.05, "excess_energy_eV_per_atom": 3.101, "excess_energy_per_nominal_surface_J_m2": 3.53, "moments_in_the_atoms'_spheres_muB": {"least": 0.76, "most": 0.76, "sum": 0.76}}, "PBEsol": {"lengths_scaled_by": 0.992, "ballistic_conductance_along": {"[1-1-1]": {"in_quanta_of_2e2_over_h_per_nm_of_width": 10.8, "per_area_of_the_cross_section_per_fOhm_m2": 3.78, "the_bulk's_per_fOhm_m2": 1.29, "over_the_bulk's": 2.93, "quanta_with_the_chemical_potential_shifted_by_eV": {"-0.2": 10.0, "-0.1": 10.6, "+0.1": 11.0, "+0.2": 11.2}, "conductivity_over_the_bulk's_if_all_states_had_one_lifetime": 2.39}, "[001]": {"in_quanta_of_2e2_over_h_per_nm_of_width": 11.1, "per_area_of_the_cross_section_per_fOhm_m2": 3.89, "the_bulk's_per_fOhm_m2": 1.31, "over_the_bulk's": 2.96, "quanta_with_the_chemical_potential_shifted_by_eV": {"-0.2": 10.3, "-0.1": 10.8, "+0.1": 11.2, "+0.2": 11.2}, "conductivity_over_the_bulk's_if_all_states_had_one_lifetime": 2.37}}, "density_of_states_at_the_chemical_potential_per_eV_and_atom_of_the_conductor": 2.09, "the_bulk's_density_of_states": 0.584, "work_function_eV": 5.19, "excess_energy_eV_per_atom": 3.145, "excess_energy_per_nominal_surface_J_m2": 3.64, "moments_in_the_atoms'_spheres_muB": "none"}, "RPBE": {"lengths_scaled_by": 1.0062, "ballistic_conductance_along": {"[1-1-1]": {"in_quanta_of_2e2_over_h_per_nm_of_width": 10.6, "per_area_of_the_cross_section_per_fOhm_m2": 3.68, "the_bulk's_per_fOhm_m2": 1.22, "over_the_bulk's": 3.01, "quanta_with_the_chemical_potential_shifted_by_eV": {"-0.2": 9.95, "-0.1": 10.5, "+0.1": 10.9, "+0.2": 11.1}, "conductivity_over_the_bulk's_if_all_states_had_one_lifetime": 2.48}, "[001]": {"in_quanta_of_2e2_over_h_per_nm_of_width": 10.9, "per_area_of_the_cross_section_per_fOhm_m2": 3.77, "the_bulk's_per_fOhm_m2": 1.25, "over_the_bulk's": 3.02, "quanta_with_the_chemical_potential_shifted_by_eV": {"-0.2": 10.1, "-0.1": 10.7, "+0.1": 11.0, "+0.2": 10.9}, "conductivity_over_the_bulk's_if_all_states_had_one_lifetime": 2.44}}, "density_of_states_at_the_chemical_potential_per_eV_and_atom_of_the_conductor": 2.21, "the_bulk's_density_of_states": 0.602, "work_function_eV": 4.91, "excess_energy_eV_per_atom": 2.773, "excess_energy_per_nominal_surface_J_m2": 3.12, "moments_in_the_atoms'_spheres_muB": "none"}, "PBEsol+SOC": {"lengths_scaled_by": 0.992, "ballistic_conductance_along": {"[1-1-1]": {"in_quanta_of_2e2_over_h_per_nm_of_width": 10.3, "per_area_of_the_cross_section_per_fOhm_m2": 3.59, "the_bulk's_per_fOhm_m2": 1.28, "over_the_bulk's": 2.81, "quanta_with_the_chemical_potential_shifted_by_eV": {"-0.2": 9.9, "-0.1": 9.99, "+0.1": 10.6, "+0.2": 10.8}, "conductivity_over_the_bulk's_if_all_states_had_one_lifetime": 2.22}, "[001]": {"in_quanta_of_2e2_over_h_per_nm_of_width": 10.9, "per_area_of_the_cross_section_per_fOhm_m2": 3.82, "the_bulk's_per_fOhm_m2": 1.3, "over_the_bulk's": 2.95, "quanta_with_the_chemical_potential_shifted_by_eV": {"-0.2": 10.0, "-0.1": 10.5, "+0.1": 11.1, "+0.2": 10.8}, "conductivity_over_the_bulk's_if_all_states_had_one_lifetime": 2.31}}, "density_of_states_at_the_chemical_potential_per_eV_and_atom_of_the_conductor": 2.1, "the_bulk's_density_of_states": 0.583}}, "agreement_on_the_conductance_per_area": {"[1-1-1]": {"range_across_methods_as_percent_of_their_mean": 19, "it_is": "above the bulk's in every method"}, "[001]": {"range_across_methods_as_percent_of_their_mean": 28, "it_is": "above the bulk's in every method"}}, "inside_the_film": {"about": "In r²SCAN. The shares of the conductance along [1-1-1] weigh each state by its projections on the atoms' spheres, which favour d orbitals.", "layers": 1, "percent_of_the_conductance_by_layer_from_the_top": [["Mo", 100.0]]}, "structure_in_r²SCAN": {"repeat_A": [[2.7315, 0.0, 0.0], [-0.9105, 2.5753, 0.0]], "currents'_directions": {"[1-1-1]": [1.0, 0.0, 0.0], "[001]": [0.577, 0.816, 0.0]}, "atoms_A": [["Mo", 0.0, 0.0, 7.5]], "their_moments_muB": [0.65]}, "notes_on_the_results": {"doubts": ["The density hadn't fully settled in the relaxation's last step, so the structure and the moments that are listed with it are less sure.", "It has moments in r²SCAN, unlike the bulk in these runs. r²SCAN tends to overestimate a metal's moments, so they may be too large or spurious.", "The methods differ by over half on the largest moment, which is part of their spread."]}, "run_times": ["r²SCAN relaxation of a bulk crystal, in VASP, 2 runs (1 atoms): 13 to 24 s each on 16 vCPUs (AMD EPYC).", "r²SCAN bands of a bulk crystal, in VASP (1 atoms): 185 s on 16 vCPUs (AMD EPYC).", "PBEsol relaxation of a bulk crystal, in VASP, 2 runs (1 atoms): 6 to 12 s each on 16 vCPUs (AMD EPYC).", "PBEsol bands of a bulk crystal, in VASP (1 atoms): 104 s on 16 vCPUs (AMD EPYC).", "RPBE relaxation of a bulk crystal, in VASP, 2 runs (1 atoms): 9 to 10 s each on 16 vCPUs (AMD EPYC).", "RPBE bands of a bulk crystal, in VASP (1 atoms): 79 s on 16 vCPUs (AMD EPYC).", "PBEsol bands with spin–orbit coupling of a bulk crystal, in VASP (1 atoms): 336 s on 16 vCPUs (AMD EPYC).", "PBEsol relaxation of a film, in VASP, 2 runs (1 atoms): 11 to 12 s each on 16 vCPUs (AMD EPYC).", "r²SCAN relaxation of a film, in VASP, 2 runs (1 atoms): 27 to 290 s each on 16 vCPUs (AMD EPYC, Intel Xeon).", "r²SCAN single point of a film, in VASP, 2 runs (1 atoms): 189 to 230 s each on 16 vCPUs (AMD EPYC, Intel Xeon).", "r²SCAN bands of a film, in VASP (1 atoms): 1,935 s on 16 vCPUs (AMD EPYC).", "r²SCAN single point of a bulk crystal, in VASP (1 atoms): 61 s on 16 vCPUs (AMD EPYC).", "PBEsol bands of a film, in VASP (1 atoms): 204 s on 16 vCPUs (AMD EPYC).", "PBEsol single point of a film, in VASP (1 atoms): 58 s on 16 vCPUs (AMD EPYC).", "PBEsol single point of a bulk crystal, in VASP (1 atoms): 27 s on 16 vCPUs (AMD EPYC).", "RPBE bands of a film, in VASP (1 atoms): 232 s on 16 vCPUs (AMD EPYC).", "RPBE single point of a film, in VASP (1 atoms): 45 s on 16 vCPUs (Intel Xeon).", "RPBE single point of a bulk crystal, in VASP (1 atoms): 32 s on 16 vCPUs (AMD EPYC).", "PBEsol bands with spin–orbit coupling of a film, in VASP (1 atoms): 383 s on 16 vCPUs (AMD EPYC)."]}